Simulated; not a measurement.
{"title": "Co-reactant's ligand exchange, on α-cristobalite SiO₂(101) with 4.9 single silanols per nm²: first Sb(NMe₂)₃ binds at O–H and loses NMe₂ as HNMe₂; and in this step H₂O replaces the grafted group's NMe₂ with OH, releasing HNMe₂, helped by one H₂O from the gas, which passes the proton on", "sort": "co-reactant's ligand exchange", "process": "Steps of this sort occur in a co-reactant's half-cycle of atomic layer deposition. These molecules and this surface are one of many combinations that were calculated for comparison, and need not be a working process.", "equation": "O–Sb(NMe₂)₂* + H₂O + H₂O → O–Sb(NMe₂)(OH)* + HNMe₂ + H₂O", "notation": "A star marks what is bound to the surface. The atoms before a grafted atom count the surface's hydrogens that its ligands have taken, and it may be bonded to more. NMe₂ is dimethylamido. Energies from the gas include the helping molecule's own adsorption.", "surface": "α-cristobalite SiO₂(101) with 4.9 single silanols per nm², carrying the product of O–H* + Sb(NMe₂)₃ → O–Sb(NMe₂)₂* + HNMe₂. Its Sb atom is bonded to one O of the face's own", "molecules": ["Sb(NMe₂)₃, tris(dimethylamido)antimony", "H₂O, water", "HNMe₂, dimethylamine"], "series": [{"series": "on α-cristobalite SiO₂(101) with 4.9 single silanols per nm²: first M(NMe₂)₃ binds at O–H and loses NMe₂ as HNMe₂; and in this step H₂O replaces the grafted group's NMe₂ with OH, releasing HNMe₂, helped by one H₂O from the gas, which passes the proton on", "what_changes": "the central atom M", "here": "Sb"}, {"series": "on α-cristobalite SiO₂(101) with 4.9 single silanols per nm²: first SbL₃ binds at O–H and loses L as HL; and in this step H₂O replaces the grafted group's L with OH, releasing HL, helped by one H₂O from the gas, which passes the proton on", "what_changes": "the ligand L", "here": "NMe₂"}, {"series": "on α-cristobalite SiO₂(101) with 4.9 single silanols per nm²: first Sb(NMe₂)₃ binds at O–H and loses NMe₂ as HNMe₂; and in this step H₂O replaces the grafted group's NMe₂ with OH, releasing HNMe₂, with or without a helper, whose own adsorption counts in energies from the gas", "what_changes": "the helping molecule", "here": "one H₂O from the gas, which passes the proton on"}], "method": {"slab": "The slab was cut from the bulk crystal, with two sheets of tetrahedra. Its lowest layers are held at the bulk's places, and their cut bonds are capped with H. Its top was annealed with the learned potential PET-MAD-S 1.6, and r²SCAN+rVV10 then chose among several forms. The cell has r²SCAN+rVV10's own lattice constants. For this record DFT relaxed all but the 40 held atoms of the slab's 130 (Si₃₂SbC₄H₂₇N₂O₆₄), in a periodic cell of 12.86 by 12.86 Å at 99° (1.63 nm²) that is 27.5 Å high.", "dft": "Plane-wave PAW DFT in our DFT code, with a cutoff of 540 eV (around which the plane waves fade out), the Γ point alone, Gaussian smearing of 0.01 eV and a dipole correction. Each gas is one molecule in a box, at the same cutoff. Structures were converged on r²SCAN+rVV10's own forces, to 0.03 eV/Å unless a doubt says otherwise, by our optimiser, in which a learned potential only chooses the next point. Each energy is then a single point with a search for lower electronic states, magnetic ones included. The values in HSE06-D3(BJ), rev-vdW-DF2, RPBE and ωB97M-V are such single points on r²SCAN+rVV10's structures, and not those methods' own minima or saddles. RPBE has no dispersion term, so can put a state that dispersion binds, as it does a large adsorbed molecule, far too high.", "search": "Paths were searched with the potential PET-MAD (PET-MAD-S 1.6, learned from r²SCAN without spin), with D3(BJ) added. From 2 choices of reacting atoms it relaxed 224 poses with the bonds half made, tried to climb from 32 of them to saddles, and drove the bonds from 20 other starts, and found 52 paths, repeats included. A second learned potential made 177 further searches for saddles and relaxed 200 poses of the adsorbed gas. 5 of the lowest paths were then tried in DFT. The record gives one that runs downhill from the gas if there is one, and otherwise the lowest, preferring those without side reactions. Each saddle has a negative curvature in DFT, and was followed down on both sides. A lower path, or another reaction altogether, may exist. Any barrier between the gas and the path's start wasn't searched for in DFT.", "clusters": "A value “on a cluster” is the slab's in ωB97M-V, plus the named method's less ωB97M-V's on C2H13N2O3Sb, which is cut from each structure around the reacting atoms, with H on its 3 cut bonds. A gas is its own cluster. Those runs are our DFT code's, all-electron and scalar-relativistic, with the functionals in x2c-TZVPPall with added diffuse functions, and with no counterpoise correction. CCSD(T) is on restricted Hartree–Fock orbitals, with a frozen core and frozen natural orbitals, in x2c-TZVPPall, and MP2 adds the step to x2c-QZVPPall with diffuse functions, without extrapolating. Whatever the cluster leaves out, such as most of a molecule's binding by dispersion, stays the hybrid's. As a test of the cut, the change from r²SCAN+rVV10 to ωB97M-V in the barrier differs by 0.10 eV between cluster and slab, or 23% of that value.", "zero_point_terms": "They are harmonic, from the vibrations of 18 atoms at and around the reacting bonds, with all the others held. Each is for r²SCAN+rVV10's own states, and needn't suit a method whose value is between others.", "warnings": "The optimiser's points go through the program's interface for dynamics, which can warn of a trajectory's energy whenever the search jumps to an unrelated structure. A real change of electronic state at a given structure shows against its single point, and is then listed as a doubt."}, "known_errors": ["This sort of step missed our check against measurements. Against 4 measured apparent activation energies, of silanes with silica's OH and of water with Al–CH₃, with zero-point terms added, r²SCAN+rVV10 was off by 0.27 eV on average (31% of their mean size), and too low in 2. On the same structures the error was 0.26 eV (30%) in HSE06-D3(BJ), 0.28 eV (33%) in rev-vdW-DF2, 0.48 eV (56%) in RPBE. Of 5 differences over 0.3 eV between those cases, r²SCAN+rVV10 had the right sign in 3, and was off by 0.45 eV (55%) on average. One reference was measured in supercritical CO₂, and one is our slope through two measured rates. No barrier of a metal precursor, or on a nitride, was checked. As a rough test of energies, one molecule's ligand exchanges in r²SCAN+rVV10 released this share of a whole cycle's measured heat, which includes the film's condensation: 72% for Al₂O₃.", "In 97 random steps of this kind, searched with one potential, a second search with twice the tries found a path more than 0.1 eV lower, or one with no barrier, in 16, where barriers averaged 0.9 eV. Three slower ones hadn't ended, and neither search can find a mechanism that wasn't among its routes.", "On our structures, mostly of non-metals, VASP's single points repeated 133 of r²SCAN+rVV10's barriers to 0.008 eV on average (1% of their mean size), and 159 reaction energies to 0.012 eV (1%). A finer k-mesh moved such values by under 0.01 eV on average (under 1%), and by 0.17 eV at most.", "Energies are electronic ones, extrapolated to no smearing, with no zero-point, thermal or entropy terms and no spin–orbit coupling. They hold for this slab and coverage, and the slab's size wasn't varied for this case."], "reacting_bonds": {"site_and_mechanism": "at the grafted Sb, with H₂O passing the proton on", "bonds_to_form": ["H132–O134", "H135–N123", "Sb112–O131"], "bonds_to_break": ["O134–H135", "O131–H132"], "bonds_free_to_break_or_stay": ["Sb112–N123"]}, "outcome": "One saddle was found on the path. The path's largest rise is from the adsorbed complex to the products apart.", "values": [{"quantity": "barrier", "definition": "The energy of the saddle less that of the adsorbed complex. The path itself starts 0.25 eV above the latter, and no barrier between those two was calculated.", "eV": {"r²SCAN+rVV10": 0.43, "CCSD(T) on a cluster": 0.63, "HSE06-D3(BJ)": 0.6, "rev-vdW-DF2": 0.4, "RPBE": 0.67, "ωB97M-V": 0.6}, "agreement": "The slab's 4 methods with dispersion span 0.20 eV, or 47% of r²SCAN+rVV10's value.", "zero_point_term_to_add_eV": {"r²SCAN+rVV10": -0.13}}, {"quantity": "saddle's energy from the gas", "definition": "The energy of the saddle less that of the reactants apart. It's negative where the saddle lies below the gas's level.", "eV": {"r²SCAN+rVV10": -0.75, "CCSD(T) on a cluster": -0.43, "HSE06-D3(BJ)": -0.55, "rev-vdW-DF2": -0.7, "RPBE": 0.07, "ωB97M-V": -0.47}, "agreement": "The slab's 4 methods with dispersion agree on the sign, and span 0.28 eV, or 37% of r²SCAN+rVV10's value. RPBE, without dispersion, has the opposite sign to r²SCAN+rVV10.", "zero_point_term_to_add_eV": {"r²SCAN+rVV10": 0.08}}, {"quantity": "reverse barrier", "definition": "The energy of the saddle less that of the path's end.", "eV": {"r²SCAN+rVV10": 0.41, "CCSD(T) on a cluster": 0.58, "HSE06-D3(BJ)": 0.43, "rev-vdW-DF2": 0.37, "RPBE": 0.41, "ωB97M-V": 0.56}, "agreement": "The slab's 4 methods with dispersion span 0.19 eV, or 46% of r²SCAN+rVV10's value.", "zero_point_term_to_add_eV": {"r²SCAN+rVV10": -0.18}}, {"quantity": "largest rise", "definition": "Each method's own largest rise from one state to a later one, between the reactants and the products, among the states that it calculated. In r²SCAN+rVV10 it's from the adsorbed complex to the products apart.", "eV": {"r²SCAN+rVV10": 1.0, "CCSD(T) on a cluster": 0.96, "HSE06-D3(BJ)": 1.02, "rev-vdW-DF2": 0.93, "RPBE": 0.67, "ωB97M-V": 0.92}, "agreement": "The slab's 4 methods with dispersion span 0.10 eV, or 10% of r²SCAN+rVV10's value.", "zero_point_term_to_add_eV": {"r²SCAN+rVV10": -0.14}}, {"quantity": "adsorption energy", "definition": "The energy of the adsorbed complex less that of the reactants apart. It's negative where the gas binds, before it reacts. Only places near the reacting sites were searched.", "eV": {"r²SCAN+rVV10": -1.18, "CCSD(T) on a cluster": -1.06, "HSE06-D3(BJ)": -1.15, "rev-vdW-DF2": -1.1, "RPBE": -0.6, "ωB97M-V": -1.07}, "agreement": "The slab's 4 methods with dispersion agree on the sign, and span 0.11 eV, or 9% of r²SCAN+rVV10's value. RPBE, without dispersion, has the same sign as r²SCAN+rVV10.", "zero_point_term_to_add_eV": {"r²SCAN+rVV10": 0.21}}, {"quantity": "reaction energy", "definition": "The energy of the products apart less that of the reactants apart. It's negative where the step releases energy. The surface after was relaxed from this path's end, and may not be in its lowest form.", "eV": {"r²SCAN+rVV10": -0.18, "CCSD(T) on a cluster": -0.11, "HSE06-D3(BJ)": -0.13, "rev-vdW-DF2": -0.17, "RPBE": -0.61, "ωB97M-V": -0.15}, "agreement": "The slab's 4 methods with dispersion agree on the sign, and span 0.05 eV, or 28% of r²SCAN+rVV10's value. RPBE, without dispersion, has the same sign as r²SCAN+rVV10.", "zero_point_term_to_add_eV": {"r²SCAN+rVV10": 0.07}}, {"quantity": "reaction energy to the lowest product found", "definition": "The same equation's energy, to the lowest product of a separate search over sites and conformers, which a learned potential proposed and DFT relaxed. No path to that product was calculated. This case's series take this value. Its route or site, before it relaxed: at the grafted Sb, with H₂O passing the proton on. In it Sb112 is bonded to O98, N123 and O131; O131 is bonded to H133 and Sb112.", "eV": {"r²SCAN+rVV10": -0.35, "HSE06-D3(BJ)": -0.31, "rev-vdW-DF2": -0.29, "RPBE": -0.73, "ωB97M-V": -0.36}, "agreement": "The slab's 4 methods with dispersion agree on the sign, and span 0.07 eV, or 20% of r²SCAN+rVV10's value. RPBE, without dispersion, has the same sign as r²SCAN+rVV10."}, {"quantity": "reaction energy before anything leaves", "definition": "The energy of the path's end less that of the reactants apart.", "eV": {"r²SCAN+rVV10": -1.16, "CCSD(T) on a cluster": -1.0, "HSE06-D3(BJ)": -0.98, "rev-vdW-DF2": -1.08, "RPBE": -0.34, "ωB97M-V": -1.03}, "agreement": "The slab's 4 methods with dispersion agree on the sign, and span 0.18 eV, or 16% of r²SCAN+rVV10's value. RPBE, without dispersion, has the same sign as r²SCAN+rVV10.", "zero_point_term_to_add_eV": {"r²SCAN+rVV10": 0.26}}, {"quantity": "desorption energy of what leaves", "definition": "The energy of the products apart less that of the path's end. It includes the surface's relaxation afterwards, and no barrier to it was searched for.", "eV": {"r²SCAN+rVV10": 0.99, "CCSD(T) on a cluster": 0.9, "HSE06-D3(BJ)": 0.85, "rev-vdW-DF2": 0.91, "RPBE": -0.27, "ωB97M-V": 0.88}, "agreement": "The slab's 4 methods with dispersion agree on the sign, and span 0.14 eV, or 14% of r²SCAN+rVV10's value. RPBE, without dispersion, has the opposite sign to r²SCAN+rVV10.", "zero_point_term_to_add_eV": {"r²SCAN+rVV10": -0.2}}], "rate_constants": {"about": "log₁₀ of rates in s⁻¹ over one saddle at one site, by harmonic transition-state theory. Each takes its method's energies, and r²SCAN+rVV10's quantum vibrations of the atoms that the zero-point terms cover, with those under 50 cm⁻¹ raised to that. The spread is that of the methods with dispersion. It isn't the whole error, since tunnelling, other paths, anharmonic motion and the other atoms' entropy are left out. None is given where a barrier is too low for the theory, or from a molecule that the method binds by under 3kT. They haven't been checked against measurements, and aren't rates of growth or etching.", "tables": [{"of": "From the adsorbed complex over the saddle. The molecule can desorb instead, so this doesn't rank gases by how readily they react. The products lie above this saddle, so the whole step can be far slower.", "rates": [{"celsius": 100, "log10_per_second": {"r²SCAN+rVV10": 7.8, "CCSD(T) on a cluster": 5.0, "HSE06-D3(BJ)": 5.5, "rev-vdW-DF2": 8.2, "RPBE": 4.5, "ωB97M-V": 5.4}, "spread_in_decades": 3.2}, {"celsius": 200, "log10_per_second": {"r²SCAN+rVV10": 8.6, "CCSD(T) on a cluster": 6.3, "HSE06-D3(BJ)": 6.7, "rev-vdW-DF2": 8.9, "RPBE": 6.0, "ωB97M-V": 6.7}, "spread_in_decades": 2.6}, {"celsius": 300, "log10_per_second": {"r²SCAN+rVV10": 9.1, "CCSD(T) on a cluster": 7.2, "HSE06-D3(BJ)": 7.5, "rev-vdW-DF2": 9.3, "RPBE": 6.9, "ωB97M-V": 7.5}, "spread_in_decades": 2.1}, {"celsius": 400, "log10_per_second": {"r²SCAN+rVV10": 9.4, "CCSD(T) on a cluster": 7.9, "HSE06-D3(BJ)": 8.1, "rev-vdW-DF2": 9.6, "RPBE": 7.6, "ωB97M-V": 8.1}, "spread_in_decades": 1.7}]}, {"of": "Backwards from the path's end over the saddle. The molecule can desorb instead, so this doesn't rank gases by how readily they react.", "rates": [{"celsius": 100, "log10_per_second": {"r²SCAN+rVV10": 9.1, "CCSD(T) on a cluster": 6.9, "HSE06-D3(BJ)": 8.9, "rev-vdW-DF2": 9.7, "RPBE": null, "ωB97M-V": 7.1}, "spread_in_decades": 2.8}, {"celsius": 200, "log10_per_second": {"r²SCAN+rVV10": 9.8, "CCSD(T) on a cluster": 8.0, "HSE06-D3(BJ)": 9.6, "rev-vdW-DF2": 10.2, "RPBE": null, "ωB97M-V": 8.1}, "spread_in_decades": 2.2}, {"celsius": 300, "log10_per_second": {"r²SCAN+rVV10": 10.2, "CCSD(T) on a cluster": 8.8, "HSE06-D3(BJ)": 10.1, "rev-vdW-DF2": 10.5, "RPBE": null, "ωB97M-V": 8.8}, "spread_in_decades": 1.7}, {"celsius": 400, "log10_per_second": {"r²SCAN+rVV10": 10.5, "CCSD(T) on a cluster": 9.3, "HSE06-D3(BJ)": 10.4, "rev-vdW-DF2": 10.8, "RPBE": null, "ωB97M-V": 9.3}, "spread_in_decades": 1.5}]}]}, "states": {"about": "All of these are r²SCAN+rVV10's, unless a key names another method. An atom's number is its place in the cell, and a bonded neighbour is any atom within about 1.3 times the sum of the covalent radii, which at a saddle can be a mere contact. Energies count from the surface before the step, with any arriving gas far away. An imaginary wavenumber is from DFT's curvature along a direction that the optimiser's model gave, so its size is a lower limit. Stiff vibrations are the harmonic ones above 1300 cm⁻¹, of the atoms around the reacting bonds alone. A slab's gap and edges are those of the whole thin slab at its k-points, surface states and underside included, so they aren't the material's own. Where a molecule has no bound empty level, its LUMO is a state of its box. The dipole is the whole cell's, and is positive where its positive end is on top.", "in_order": [{"state": "the surface before the step", "is": "a minimum", "lengths_Å": {"Sb112–N123": 1.99}, "bonded_neighbours_Å": {"Sb112": "O98 1.97, N123 1.99, N114 2.10", "N123": "C124 1.45, C122 1.45, Sb112 1.99"}, "bader_charges_e": {"Sb112": 1.75, "N123": -1.28}, "gap_eV": {"r²SCAN+rVV10": 3.85, "HSE06-D3(BJ)": 4.71}, "band_edges_from_the_vacuum_eV": {"r²SCAN+rVV10": {"highest_filled": -5.26, "lowest_empty": -1.42}, "HSE06-D3(BJ)": {"highest_filled": -5.89, "lowest_empty": -1.18}}, "dipole_e_Å": 0.53}, {"state": "the first arriving gas", "is": "a molecule of H₂O", "lengths_Å": {"O131–H132": 0.96}, "stiff_vibrations_per_cm": [1642, 3811, 3913], "bonded_neighbours_Å": {"O131": "H132 0.96, H133 0.96", "H132": "O131 0.96"}, "bader_charges_e": {"O131": -1.13, "H132": 0.57}, "homo_lumo_gap_eV": {"r²SCAN+rVV10": 7.22, "HSE06-D3(BJ)": 7.97}}, {"state": "the second arriving gas", "is": "a molecule of H₂O", "lengths_Å": {"O134–H135": 0.96}, "stiff_vibrations_per_cm": [1642, 3811, 3913], "bonded_neighbours_Å": {"O134": "H135 0.96, H136 0.96", "H135": "O134 0.96"}, "bader_charges_e": {"O134": -1.13, "H135": 0.57}, "homo_lumo_gap_eV": {"r²SCAN+rVV10": 7.22, "HSE06-D3(BJ)": 7.97}}, {"state": "the adsorbed complex", "is": "a minimum off the path, the lowest that was found with the gas whole, which may lie at another site", "energy_eV": -1.18, "lengths_Å": {"H132–O134": 1.71, "O134–H135": 0.96, "O131–H132": 0.99, "O131–H108": 1.61, "H136–O106": 1.8}, "bonded_neighbours_Å": {"O106": "H110 0.96, Si83 1.63", "H108": "O104 1.00", "O131": "H133 0.96, H132 0.99", "H132": "O131 0.99", "O134": "H135 0.96, H136 0.98", "H135": "O134 0.96", "H136": "O134 0.98"}, "bader_charges_e": {"O106": -1.45, "H108": 0.66, "O131": -1.21, "H132": 0.64, "O134": -1.2, "H135": 0.58, "H136": 0.63, "sum over the atoms from the gas": 0.02}, "gap_eV": {"r²SCAN+rVV10": 3.98, "HSE06-D3(BJ)": 4.86}, "dipole_e_Å": 0.41}, {"state": "the path's start", "is": "a minimum", "energy_eV": -0.93, "lengths_Å": {"H132–O134": 1.7, "H135–N123": 1.7, "Sb112–O131": 2.72, "O134–H135": 1.01, "O131–H132": 0.99, "Sb112–N123": 2.09}}, {"state": "the saddle", "is": "a saddle", "energy_eV": -0.75, "lengths_Å": {"H132–O134": 1.34, "H135–N123": 1.24, "Sb112–O131": 2.42, "O134–H135": 1.26, "O131–H132": 1.1, "Sb112–N123": 2.16}, "angles_deg": {"H135–O134–H132": 86, "O131–H132–O134": 163, "O134–H135–N123": 169, "Sb112–N123–H135": 109, "H132–O131–Sb112": 108, "N123–Sb112–O131": 81}, "imaginary_wavenumber_per_cm": 761, "bonded_neighbours_Å": {"Sb112": "O98 2.03, O131 2.42, N114 2.09, N123 2.16", "N123": "H135 1.24, C122 1.47, C124 1.48, Sb112 2.16", "O131": "H133 0.96, H132 1.10, Sb112 2.42", "H132": "O131 1.10", "O134": "H136 0.96, H135 1.26", "H135": "N123 1.24, O134 1.26"}, "bader_charges_e": {"Sb112": 1.8, "N123": -1.2, "O131": -1.23, "H132": 0.64, "O134": -1.22, "H135": 0.56}, "gap_eV": {"r²SCAN+rVV10": 4.61, "HSE06-D3(BJ)": 5.47}, "dipole_e_Å": 0.36}, {"state": "the path's end", "is": "a minimum", "energy_eV": -1.16, "lengths_Å": {"H132–O134": 0.99, "H135–N123": 1.03, "Sb112–O131": 2.14, "O134–H135": 1.83, "O131–H132": 1.67, "Sb112–N123": 2.24}, "bonded_neighbours_Å": {"Sb112": "N114 2.09, N123 2.24, O98 2.10, O131 2.14", "N123": "H135 1.03, C122 1.48, C124 1.48, Sb112 2.24", "O131": "H133 0.96, Sb112 2.14", "H132": "O134 0.99", "O134": "H136 0.96, H132 0.99", "H135": "N123 1.03"}, "bader_charges_e": {"Sb112": 1.82, "N123": -1.15, "O131": -1.25, "H132": 0.63, "O134": -1.22, "H135": 0.47}, "gap_eV": {"r²SCAN+rVV10": 4.33, "HSE06-D3(BJ)": 5.17}, "dipole_e_Å": 0.53}, {"state": "the surface after the step", "is": "a minimum", "lengths_Å": {"Sb112–O131": 1.96}, "stiff_vibrations_per_cm": [3830], "bonded_neighbours_Å": {"Sb112": "O98 1.96, O131 1.96, N114 2.07", "O131": "H133 0.96, Sb112 1.96"}, "bader_charges_e": {"Sb112": 1.84, "O131": -1.2}, "gap_eV": {"r²SCAN+rVV10": 4.5, "HSE06-D3(BJ)": 5.33}, "band_edges_from_the_vacuum_eV": {"r²SCAN+rVV10": {"highest_filled": -5.97, "lowest_empty": -1.47}, "HSE06-D3(BJ)": {"highest_filled": -6.58, "lowest_empty": -1.25}}, "dipole_e_Å": 0.38}, {"state": "the first leaving gas", "is": "a molecule of C₂H₇N", "lengths_Å": {"H135–N123": 1.01}, "bonded_neighbours_Å": {"N123": "H135 1.01, C124 1.45, C122 1.45", "H135": "N123 1.01"}, "bader_charges_e": {"N123": -1.03, "H135": 0.34}, "homo_lumo_gap_eV": {"r²SCAN+rVV10": 5.15, "HSE06-D3(BJ)": 5.61}}, {"state": "the second leaving gas", "is": "a molecule of H₂O", "lengths_Å": {"H132–O134": 0.96}, "stiff_vibrations_per_cm": [1641, 3811, 3914], "bonded_neighbours_Å": {"H132": "O134 0.96", "O134": "H132 0.96, H136 0.96"}, "bader_charges_e": {"H132": 0.57, "O134": -1.14}, "homo_lumo_gap_eV": {"r²SCAN+rVV10": 7.22, "HSE06-D3(BJ)": 7.97}}]}, "structures": {"about": "Positions in Å of the reacting groups and the atoms that hold them, with the vacuum along +z. The slab is periodic in its plane, so two bonded atoms may be printed a cell apart. The minima and saddles are r²SCAN+rVV10's.", "the path's start": "O98 1.30 11.44 13.77; Sb112 1.93 11.14 15.64; N114 1.93 13.20 15.96; C122 -1.04 11.71 15.67; N123 -0.03 10.86 16.30; C124 -0.39 9.45 16.09; H125 -0.75 12.76 15.72; H126 -1.99 11.59 16.20; H127 -1.20 11.46 14.62; H128 0.35 8.79 16.56; H129 -0.48 9.18 15.03; H130 -1.36 9.25 16.57; O131 2.49 11.10 18.30; H132 1.62 11.01 18.76; H133 2.98 10.30 18.51; O134 -0.06 10.84 18.99; H135 -0.15 10.94 17.99; H136 -0.58 11.54 19.39", "the saddle": "O98 1.30 11.44 13.77; Sb112 1.95 11.14 15.68; N114 1.92 13.21 15.96; C122 -1.06 11.81 15.59; N123 -0.12 10.85 16.19; C124 -0.49 9.48 15.79; H125 -0.86 12.82 15.95; H126 -2.08 11.54 15.87; H127 -0.98 11.82 14.51; H128 0.19 8.76 16.27; H129 -0.44 9.35 14.71; H130 -1.51 9.27 16.13; O131 2.18 11.06 18.08; H132 1.17 10.94 18.52; H133 2.70 10.29 18.34; O134 -0.14 10.76 18.67; H135 -0.23 10.88 17.43; H136 -0.59 11.45 19.17", "the path's end": "O98 1.27 11.42 13.79; Sb112 2.02 11.13 15.73; N114 1.94 13.21 15.96; C122 -1.07 11.89 15.51; N123 -0.17 10.89 16.12; C124 -0.55 9.52 15.71; H125 -0.87 12.87 15.93; H126 -2.11 11.62 15.71; H127 -0.89 11.92 14.44; H128 0.09 8.79 16.22; H129 -0.44 9.41 14.63; H130 -1.59 9.33 15.98; O131 1.99 10.94 17.86; H132 0.61 10.90 18.80; H133 2.68 10.33 18.12; O134 -0.37 10.85 18.97; H135 -0.28 10.94 17.14; H136 -0.57 11.54 19.61"}, "run_times": ["search for the lowest product with the learned potential PET-MAD and D3(BJ), 2 runs (136 to 140 atoms): 741 to 843 s each on 16 vCPUs (AMD EPYC).", "first guesses at the step's saddles with the learned potential PET-MAD and D3(BJ), 2 runs (136 to 140 atoms): 682 to 758 s each on 16 vCPUs (AMD EPYC).", "relaxations with a learned potential, and not DFT, 3 runs (123 to 136 atoms): 25 to 64 s each on one shared H100.", "checks of the proposed structures with the learned potential PET-MAD and D3(BJ), 3 runs (136 to 140 atoms): 97 to 311 s each on 8 vCPUs (AMD EPYC, Intel Xeon).", "r²SCAN+rVV10 relaxation in our DFT code, with the learned potential PET-MAD choosing the steps, 16 runs (112 to 136 atoms): 32 to 288 s each on 16 vCPUs (AMD EPYC, Intel Xeon).", "r²SCAN+rVV10 single point in our DFT code, with a search for lower electronic states, 19 runs (112 to 136 atoms): 43 to 333 s each on 16 vCPUs (AMD EPYC, AMD EPYC 9755, Intel Xeon, Intel Xeon 6975P-C).", "r²SCAN+rVV10 relaxation of a molecule in our DFT code, with the learned potential PET-MAD choosing the steps (28 atoms): 65 s on 16 vCPUs (Intel Xeon).", "r²SCAN+rVV10 single point of a molecule in our DFT code, with a search for lower electronic states (28 atoms): 39 s on 16 vCPUs (Intel Xeon).", "search for the step's paths with the learned potential PET-MAD and D3(BJ) (136 atoms): 2,252 s on 16 vCPUs (AMD EPYC).", "searches for saddles and their ends with a learned potential, and not DFT, 3 runs (136 atoms): 21 to 38 s each on one shared H100.", "turning groups about their bonds, with no energies: 3 s on 4 vCPUs (AMD EPYC).", "r²SCAN+rVV10 relaxation of a molecule in our DFT code, with the learned potential PET-MAD choosing the steps, 4 runs (3 to 10 atoms): 12 to 23 s each on 8 vCPUs (AMD EPYC).", "r²SCAN+rVV10 single point of a molecule in our DFT code, with a search for lower electronic states, 4 runs (3 to 10 atoms): 15 to 40 s each on 8 vCPUs (AMD EPYC, AMD EPYC 9755).", "r²SCAN+rVV10 search for saddles and their ends in our DFT code, with the learned potential PET-MAD choosing the steps (136 atoms): 1,063 s on 16 vCPUs (Intel Xeon).", "rev-vdW-DF2 single point in our DFT code, with a search for lower electronic states, 2 runs (123 to 130 atoms): 100 to 122 s each on 16 vCPUs (Intel Xeon).", "RPBE single point in our DFT code, with a search for lower electronic states, 2 runs (123 to 130 atoms): 35 to 104 s each on 16 vCPUs (AMD EPYC, Intel Xeon).", "HSE06-D3(BJ) single point in our DFT code, with a search for lower electronic states, 2 runs (123 to 130 atoms): 15 to 17 s each on one H100.", "ωB97M-V single point in our DFT code, with a search for lower electronic states, 2 runs (123 to 130 atoms): 32 to 41 s each on one H100.", "rev-vdW-DF2 single point of a molecule in our DFT code, with a search for lower electronic states, 3 runs (3 to 10 atoms): 11 to 19 s each on 8 vCPUs (AMD EPYC, Intel Xeon).", "RPBE single point of a molecule in our DFT code, with a search for lower electronic states, 3 runs (3 to 10 atoms): 6 to 11 s each on 8 vCPUs (AMD EPYC, Intel Xeon).", "HSE06-D3(BJ) single point of a molecule in our DFT code, with a search for lower electronic states, 3 runs (3 to 10 atoms): 12 to 48 s each on 8 vCPUs (AMD EPYC, Intel Xeon).", "ωB97M-V single point of a molecule in our DFT code, with a search for lower electronic states, 3 runs (3 to 10 atoms): 34 to 120 s each on 8 vCPUs (AMD EPYC, Intel Xeon).", "rev-vdW-DF2 single points on 4 structures in our DFT code, with a search for lower electronic states (136 atoms): 635 s on 16 vCPUs (Intel Xeon).", "RPBE single points on 4 structures in our DFT code, with a search for lower electronic states (136 atoms): 194 s on 16 vCPUs (AMD EPYC).", "HSE06-D3(BJ) single points on 4 structures in our DFT code, with a search for lower electronic states (136 atoms): 59 s on one H100.", "ωB97M-V single points on 4 structures in our DFT code, with a search for lower electronic states (136 atoms): 113 s on one H100.", "r²SCAN+rVV10 force constants by finite differences in our DFT code, 5 runs (123 to 136 atoms): 546 to 3,078 s each on 16 vCPUs (AMD EPYC, Intel Xeon).", "r²SCAN+rVV10 force constants by finite differences in our DFT code, 3 runs (3 to 10 atoms): 35 to 159 s each on 8 vCPUs (AMD EPYC, Intel Xeon).", "single points of a molecule or a capped cluster in HSE06-D3(BJ), ωB97M-V, r²SCAN+rVV10, in a triple-zeta basis, in our DFT code, 8 runs (3 to 21 atoms): 3 to 14 s each on 8 vCPUs (AMD EPYC).", "CCSD(T) of a molecule or a capped cluster in a triple-zeta basis, with MP2 in a quadruple-zeta one, in our DFT code, 4 runs (15 to 21 atoms): 47 to 382 s each on 16 vCPUs (AMD EPYC, Intel Xeon).", "CCSD(T) of a molecule or a capped cluster in a triple-zeta basis, with MP2 in a quadruple-zeta one, in our DFT code, 4 runs (3 to 10 atoms): 4 to 21 s each on 8 vCPUs (AMD EPYC)."]}